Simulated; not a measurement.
{"formula": "Ba3Sr9Al4O16F4", "space_group": "P422", "property": "Pockels effect", "method": {"name": "r²SCAN perturbation theory for χ⁽²⁾, the Raman tensors, the Born charges and the vibrations at Γ, in a clamped cell at 0 K and at low optical frequency", "program": "The DFT code, with our own scripts for combining those by Veithen, Gonze and Ghosez's formula", "known_error": "In our tests on ten bulk crystals with gaps over 1.5 eV in r²SCAN, a main entry was typically 16% from the measured one and 0.6 to 1.3 times it, but three or four times off against films of AlN and GaN, and other entries were rougher."}, "notes": ["r is in Voigt's notation, with x, y and z along a, b and c. Symmetry gives the entries that aren't listed, and all change sign in the inverted crystal.", "Each largest value is over all polarisations of the light and directions of the field. The field's sense, which isn't given, is the one that makes r positive, and its parts' signs follow that.", "A field E changes the refractive index n by −n³rE/2.", "The remaining notes are on the crystal's structure and ground state.", "The gap in r²SCAN is typically 20 to 30% too narrow, by our tests."], "structure": {"cell": {"a": 6.868, "c": 11.187}, "sites": [["Ba", "1a", 0, 0, 0], ["Ba", "1b", 0, 0, 0.5], ["Ba", "1c", 0.5, 0.5, 0], ["Sr", "1d", 0.5, 0.5, 0.5], ["Sr", "8p", 0.1694, 0.3322, 0.2512], ["Al", "2e", 0.5, 0, 0], ["Al", "2f", 0.5, 0, 0.5], ["O", "8p", 0.1396, 0.3616, 0.8963], ["O", "8p", 0.1429, 0.3633, 0.6024], ["F", "2g", 0, 0, 0.2515], ["F", "2h", 0.5, 0.5, 0.2567]], "relaxed_in": "r²SCAN", "starting_structure": "a calculated one from the Materials Project"}, "values": {"largest_r_pm_per_V": 0.24, "largest_n3r_pm_per_V": 1.42, "largest_n3r_over_the_permittivity_along_the_field_pm_per_V": 0.09, "of_the_largest_r": {"light_polarised": "at θ = 45° from z, at any φ", "field": "at θ = 90° from z and at the light's φ plus 90°", "electrons_part_pm_per_V": 0.0, "ions_part_pm_per_V": 0.24, "clamped_permittivity_along_the_field": 15.6, "vibrations_that_give_most": [{"frequency_cm-1": 184, "part_pm_per_V": 0.39, "kinetic_energy": "59% on O, 21% on Sr and 13% on Al"}, {"frequency_cm-1": 192, "part_pm_per_V": -0.21, "kinetic_energy": "76% on O"}]}, "r_pm_per_V": {"r41": -0.24}, "electrons_parts_pm_per_V": {"r41": 0.0}, "ions_parts_pm_per_V": {"r41": -0.24}, "refractive_indices_for_light_polarised": {"across c": 1.816, "along c": 1.797}}, "ground_state": {"method": "r²SCAN", "program": "dft", "energy_above_hull_meV_per_atom": 0, "magnetic_order": "none"}, "notes_on_the_results": {"notes": ["The electrons' response keeps r²SCAN's own gap, which is about 5.2 eV on its k-mesh, though a mesh can miss the band edges. The cell is clamped, as above its acoustic resonances, so the part that a piezoelectric strain adds is left out.", "An assumed error of 0.06 eV/Å² in the force constants could change the largest r by about 0.03 pm/V.", "The product n³r is largest for about the same light and field as r.", "The ratio of n³r to the clamped permittivity along the field is largest for about the same light and field as r."]}, "run_times": {"this_property": ["r²SCAN DFPT Raman tensors and χ⁽²⁾ with their ground state (36 atoms, 18 k-points, further k-points of its own for the field's response): 2.5 min on 16 vCPUs (Intel Xeon).", "r²SCAN DFPT Γ-point phonons, permittivity and Born charges with their ground state (36 atoms, 16 k-points, further k-points of its own for the field's response): 84 s on 16 vCPUs (AMD EPYC).", "Together these used 62 vCPU-minutes."]}}